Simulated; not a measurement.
{"step": "SiH4* + Cl* → SiH3* + HCl*", "covered_by": "Cl*, 12 in the cell, or 8.9 a nm²", "face": "Mo₃Si(110)", "about": "Part of a network of reactions for the thermal atomic layer deposition of Mo3Si on itself. The slab was cut from the crystal at rev-vdW-DF2's lattice (a = 4.891 Å), and is 6.7 Å thick, with its lowest 44% of atoms held and Si outermost. In rev-vdW-DF2 it had the lowest surface energy of 15 endings of 5 low-index faces that aren't polar, each in its smallest cell, at chemical potentials midway between those of the film's equilibria with its two neighbouring solids. In rev-vdW-DF2's tests of this slab with Cl, CO and an adatom, a finer k-mesh than the energies' moved an energy of adsorption by up to 0.008 eV (0.5%), a wider cell (where the site was the same) by 0.005 eV (0.3%), and more held layers by 0.05 eV (3.1%), where the percentages are of those energies' mean size.", "method": "Plane-wave PAW DFT in our DFT code. rev-vdW-DF2 made the structures and vibrations, from starts that learned potentials proposed, and r²SCAN+rVV10, optB88-vdW and RPBE are single points on those structures. optB88-vdW is close kin to rev-vdW-DF2, so their agreement shows little. RPBE has no dispersion, so it binds large fragments too weakly, to the slab and to each other. A star marks what is adsorbed. Energies are electronic, with no zero-point energy unless they say so. PET-MAD ran with D3 dispersion. The slab is Mo48Si24, with its lowest 32 atoms held, in a cell of 1.35 nm² by 25 Å, with a dipole correction. Its k-mesh is 2×2 shifted for structures and 3×3 shifted for energies, which are extrapolated from a Gaussian smearing of 0.2 eV. Each energy had a search for lower electronic states. rev-vdW-DF2's also tested for a magnet, and the other methods have spin only where it found one. In a bond or a structure the slab's atoms are marked (s) and the layer's (l), and z is from the slab's highest atom under the layer alone. Atoms count as bonded within 1.22 times the sum of their covalent radii plus 0.1 Å, and hollows of different stacking aren't told apart. Wavenumbers are with the slab held still, so by the reduced mass the stretch of a bond to one of its atoms is too low, by up to about half where that atom is much the lighter. The layer is held still too, so the stretch of a heavy atom's bond to one of its light atoms can be several times too low. The layer's copies are spectators, and whatever the equation names is added to them. Every structure has that same count, which stay whole on the slab but are arranged anew, and its energy is taken against the layer alone, as its own search arranged it, which needn't be the lowest way. What is added can squeeze the spectators into the rest of a small cell, which can cost more than on a wide face at this coverage. Only a metal atom that is added, bare or in a complex, may bond to spectators, and not if one of its ligands is their like. Any other bond to one counts as another species, and so as another step. Whether such a layer would form, or last at a process's temperature, isn't tested here. Each reactant and product is at its lowest found, in a cell of its own with the whole layer. But SiH4* was sought by landing the free molecule, so a lower form may lie behind a barrier. A path may pass through such a form, and the values still count from the given one.", "the_layer_alone_in_rev-vdW-DF2": {"copies_by_their_bonds": {"Cl to 1 Mo": 4, "Cl to 1 Si": 4, "Cl to 1 Mo and 1 Si": 4}}, "search": "The learned potential PET-MAD began 18 scans and 40 guesses with the bonds half made, tried tops in 112 further arrangements of the spectators, and refined the lowest. DFT tried 2 of its lowest paths, and a lower one may exist. Moves between sites, of the spectators too, are taken to be faster than the step.", "known_errors": ["Against 15 barriers of small molecules on Ru, Rh, Ir and NiAl, derived from measurements (three are those of functionals that match molecular beams, one of them RPBE), the mean absolute error was 0.41 eV (46% of the mean size) in rev-vdW-DF2, 0.50 (55%) in r²SCAN+rVV10, 0.35 (39%) in optB88-vdW and 0.16 (18%) in RPBE. On average rev-vdW-DF2 put the 7 from the gas 0.56 eV (77%) too low, the 5 splittings on the surface 0.29 eV (31%) too low and the 3 recombinations 0.28 eV (22%) too high. In rev-vdW-DF2, 29 differences between them of over 0.2 eV (0.87 on average) were 58% off, and 86% had the right sign. So rev-vdW-DF2 missed our pass mark (0.2 eV and 25%, with differences under 50% off and 85% right in sign). RPBE met it. Trends between faces are barely tested. No measured case had a halogen, a precursor or a large ligand, or was on Mo or a silicide.", "That check is of clean faces. Among spectators only two values were checked, water's binding among O on Ru and CO's barrier to burning among O on Rh (with 0.44 of a layer, against the measured 0.5), and the mean absolute error was 0.18 eV (20% of the mean size) in rev-vdW-DF2, 0.33 (37%) in r²SCAN+rVV10, 0.18 (21%) in optB88-vdW and 0.27 (30%) in RPBE. These are too few for a pass.", "A lower arrangement may exist. A fragment that is no step's reactant has seldom had such a start.", "Of 161 random states and tops on covered faces, a search twice as long from another seed found one lower by over 0.1 eV for 29 (18%), by 1.12 eV at most, and only a higher one for 25. It found one for 1 of the 2 that had none.", "In 14 random cases with no spin in the narrower cells, VASP's r²SCAN+rVV10 gave the saddles' heights over their two ends within 0.008 eV of this program's on average (1.0% of their mean size), and 0.04 eV at worst."], "outcome": "The top is a saddle that was converged on DFT's forces, with a negative curvature along its mode. DFT relaxations from its two sides gave the structures before and after it. Those could stop at 0.05 eV/Å, so either may be a shelf and no true minimum.", "top_above_the_reactants_eV": {"covered": {"rev-vdW-DF2": 2.03, "r²SCAN+rVV10": 2.22, "optB88-vdW": 2.24, "RPBE": 3.03, "range": "1.00 eV, 42% of their mean size (0.21 eV without RPBE)"}, "clean": {"rev-vdW-DF2": 1.37, "r²SCAN+rVV10": 1.44, "optB88-vdW": 1.36, "RPBE": 1.38}}, "top_above_the_products_eV": {"covered": {"rev-vdW-DF2": 1.58, "r²SCAN+rVV10": 1.77, "optB88-vdW": 1.73, "RPBE": 2.43, "range": "0.85 eV, 45% of their mean size (0.19 eV without RPBE)"}, "clean": {"rev-vdW-DF2": 0.37, "r²SCAN+rVV10": 0.48, "optB88-vdW": 0.28, "RPBE": 0.43}}, "reaction_energy_eV": {"covered": {"rev-vdW-DF2": 0.45, "r²SCAN+rVV10": 0.45, "optB88-vdW": 0.52, "RPBE": 0.61, "range": "0.16 eV, 32% of their mean size (0.07 eV without RPBE)", "signs": "agree"}, "clean": {"rev-vdW-DF2": 1.0, "r²SCAN+rVV10": 0.96, "optB88-vdW": 1.08, "RPBE": 0.95}}, "rise_of_the_top_from_the_clean_face_eV": {"rev-vdW-DF2": 3.08, "r²SCAN+rVV10": 3.22, "optB88-vdW": 3.23, "RPBE": 4.13, "range": "1.05 eV, 31% of their mean size (0.15 eV without RPBE)", "signs": "agree"}, "rates": {"about": "By transition-state theory, at kT/h over the highest in free energy of the top and the two sides, with no tunnelling, diffusion or count of equivalent paths. Where two fragments meet, a constant is per site, and is to be multiplied by both coverages. The adsorbate's atoms vibrate harmonically on a rigid slab, with imaginary modes and those under 50 cm⁻¹ raised to that, which understates the entropy of what is loosely bound. They leave out the layer's own vibrations and the entropy of its arrangements.", "°C": [200, 300, 400], "forward": {"rev-vdW-DF2_zero_point_change_to_the_top_eV": -0.07, "rev-vdW-DF2_prefactor_over_the_top_at_300_°C_per_s": "2.1e+10", "log10_rate_constant_per_s": {"rev-vdW-DF2": [-10.5, -6.9, -4.4], "r²SCAN+rVV10": [-12.6, -8.6, -5.8], "optB88-vdW": [-12.8, -8.8, -6.0], "RPBE": [-21.2, -15.8, -11.9], "range": [10.7, 8.9, 7.5], "range_without_RPBE": [2.3, 1.9, 1.6]}}, "backward": {"rev-vdW-DF2_zero_point_change_to_the_top_eV": -0.07, "rev-vdW-DF2_prefactor_over_the_top_at_300_°C_per_s": "1.1e+11", "log10_rate_constant_per_s": {"rev-vdW-DF2": [-4.9, -2.2, -0.3], "r²SCAN+rVV10": [-7.0, -3.9, -1.7], "optB88-vdW": [-6.5, -3.5, -1.4], "RPBE": [-14.0, -9.7, -6.6], "range": [9.1, 7.5, 6.3], "range_without_RPBE": [2.1, 1.7, 1.4]}}}, "in_rev-vdW-DF2": {"apart": {"SiH4*": "it lies clear of the slab", "Cl*": "Cl to 1 Mo", "HCl*": "it lies clear of the slab", "SiH3*": "Si to 1 Si"}, "along_the_path": {"before": {"eV_against_the_top_on_the_structures_mesh": -1.17, "parting_Si1–H3_Å": 1.48, "forming_H3–Cl6_Å": 2.75, "bonded": "H to 1 Mo; Cl to 1 Mo and 1 Si"}, "top": {"eV_against_the_top_on_the_structures_mesh": 0.0, "parting_Si1–H3_Å": 1.93, "forming_H3–Cl6_Å": 1.68, "bonded": "Si to 1 Mo and 1 Si; H to 1 Mo; H to 1 Si; Cl to 1 Mo"}, "after": {"eV_against_the_top_on_the_structures_mesh": -1.08, "parting_Si1–H3_Å": 4.27, "forming_H3–Cl6_Å": 1.31, "bonded": "Si to 1 Mo and 1 Si; H to 1 Mo"}}, "at_the_top": {"bonds_to_the_slab_Å": {"Si1–Si(s)": [2.38], "Si1–Mo(s)": [2.68], "H2–Mo(s)": [1.8], "H3–Si(s)": [1.81], "Cl6–Mo(s)": [2.96]}, "own_bonds_Å": {"Si1–H2": 1.66, "Si1–H4": 1.48, "Si1–H5": 1.48, "H3–Cl6": 1.68}, "bader_charge_e": -0.37, "bader_charges_e": {"Si1": 1.93, "H2": -0.52, "H3": -0.1, "H4": -0.59, "H5": -0.62, "Cl6": -0.47}, "work_function_eV": {"the_layer_alone": 5.84, "with_it": 5.54}, "wavenumbers_cm-1": "823i 103 113 168 196 208 296 397 501 578 654 752 900 997 1273 1597 2203 2245", "to_the_nearest_spectators_Å": ["H5–Cl(l) 2.62", "Cl6–Cl(l) 3.11", "Si1–Cl(l) 3.13"], "structure_Å": "Si1 0.00 0.00 1.73; H2 0.49 -1.44 1.06; H3 -1.26 1.46 1.58; H4 -0.69 -0.58 2.90; H5 1.24 0.68 2.16; Cl6 -2.38 2.65 1.96; Mo(s) 0.42 -1.06 -0.70; Si(s) -1.05 0.98 -0.16; Mo(s) -3.57 1.96 -0.66; Cl(l) 3.54 0.91 0.93; Cl(l) -5.15 1.40 1.26; Cl(l) -2.95 -1.03 1.64"}}, "notes": ["SiH4* is bound differently on the clean face (Si to 2 Mo and 2 Si; H to 1 Mo (×2)), so the two faces' values are of unlike states."], "run_times": ["a search for a fragment's layers with the learned potential PET-MAD (92 atoms): 3,029 s on 16 vCPUs (AMD EPYC).", "anneals by molecular dynamics, and relaxations with a learned potential, and not DFT (84 atoms): 100 s on one shared H100.", "relaxations with a learned potential, and not DFT (84 atoms): 2 s on one shared H100.", "rev-vdW-DF2 relaxation of a slab in our DFT code, 5 runs (84 atoms): 75 to 215 s each on 16 vCPUs (AMD EPYC, Intel Xeon).", "rev-vdW-DF2 single point on a slab in our DFT code, with a search for lower electronic states, 4 runs (84 to 90 atoms): 36 to 943 s each on 16 vCPUs (AMD EPYC, Intel Xeon).", "a search for a fragment's poses with the learned potential PET-MAD (77 atoms): 244 s on 16 vCPUs (AMD EPYC).", "a search for a step's saddles with the learned potential PET-MAD, 2 runs (78 to 90 atoms): 1,888 to 2,049 s each on 16 vCPUs (AMD EPYC).", "a search for a fragment's poses among spectators with the learned potential PET-MAD (89 atoms): 673 s on 16 vCPUs (AMD EPYC).", "rev-vdW-DF2 search for a saddle and its ends in our DFT code, with the learned potential PET-MAD choosing the steps (90 atoms): 862 s on 16 vCPUs (AMD EPYC).", "r²SCAN+rVV10 single point on a slab in our DFT code, with a search for lower electronic states, 2 runs (84 to 90 atoms): 141 to 334 s each on 16 vCPUs (AMD EPYC, Intel Xeon).", "optB88-vdW single point on a slab in our DFT code, with a search for lower electronic states, 2 runs (84 to 90 atoms): 47 to 96 s each on 16 vCPUs (AMD EPYC, Intel Xeon).", "RPBE single point on a slab in our DFT code, with a search for lower electronic states, 2 runs (84 to 90 atoms): 47 to 57 s each on 16 vCPUs (AMD EPYC).", "rev-vdW-DF2 force constants of an adsorbate by finite differences in our DFT code (90 atoms): 707 s on 16 vCPUs (AMD EPYC)."]}